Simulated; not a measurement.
{"formula": "MgZrF6", "space_group": "Fm-3m", "property": "dielectric response", "method": {"name": "r²SCAN perturbation theory, at 0 K", "program": "dft", "known_error": "In our tests against measurements, in r²SCAN, electronic permittivities under 5, in transition metals' compounds, were typically 10% off (4 crystals), and static ones under 20 were 4% off (85, mostly measured at room temperature)."}, "notes": ["The indices and the reflectance, at normal incidence, hold well below the gap and above the vibrations, and the polarisability is by Clausius and Mossotti's relation.", "Tensors have x along a and y in the plane of a and b, and a Born tensor is that of the atom at its site's listed position, with a row for each direction of the field.", "The listed frequencies are harmonic, at Γ and transverse, with each degenerate set given once, and a negative one is imaginary. Stability away from Γ wasn't calculated.", "The remaining notes are on the crystal's structure and ground state.", "The gap of a halide in r²SCAN is typically 25 to 35% too narrow, by our tests."], "caution": "Some of these results are doubtful; see the notes after them.", "structure": {"cell": {"a": 7.981}, "sites": [["Mg", "4a", 0, 0, 0], ["Zr", "4b", 0.5, 0.5, 0.5], ["F", "24e", 0.2479, 0, 0]], "relaxed_in": "r²SCAN", "starting_structure": "a calculated one from the Materials Project"}, "values": {"static_permittivity": 5.39, "electronic_permittivity": 1.96, "ionic_permittivity": 3.44, "refractive_index": 1.4, "principal_refractive_indices": [1.399, 1.399, 1.399], "birefringence": 0.0, "reflectance_below_the_gap": 0.028, "electronic_polarisability_Å3_per_formula_unit": 7.33, "static_permittivity_tensor": [[5.39, 0, 0], [0, 5.39, 0], [0, 0, 5.39]], "electronic_permittivity_tensor": [[1.96, 0, 0], [0, 1.96, 0], [0, 0, 1.96]], "born_charges_e": [{"site": "Mg", "mean": 2.38}, {"site": "Zr", "mean": 4.42}, {"site": "F", "mean": -1.13, "tensor": [[-2.08, 0, 0], [0, -0.66, 0], [0, 0, -0.66]]}], "infrared_active_frequencies_cm-1": [205, 373, 532], "permittivity_that_each_adds": [2.3, 0.23, 0.91], "other_optical_frequencies_cm-1": [-18, 140, 255, 499, 656], "highest_polar_longitudinal_frequency_cm-1": 665}, "ground_state": {"method": "r²SCAN", "program": "dft", "energy_above_hull_meV_per_atom": 0, "magnetic_order": "none"}, "notes_on_the_results": {"notes": ["Of the 3.44 that the ions add to the mean permittivity, 2.30 comes from the vibration at 205 cm⁻¹ (kinetic energy 68% F and 27% Zr) and 0.91 from that at 532 cm⁻¹ (82% F and 16% Zr).", "The lowest optical vibration's kinetic energy is 100% F, and the highest one's 100% F.", "The lowest frequency is too near zero to tell whether the crystal would distort, since for such a vibration a real one under 29 cm⁻¹ can't be told from an imaginary one.", "The structure's symmetry forbids piezoelectricity."]}, "run_times": {"this_property": ["r²SCAN DFPT Γ-point phonons, permittivity and Born charges with their ground state (8 atoms, 4×4×4 k-mesh, further k-points of its own for the field's response): 21 s on 4 vCPUs (AMD EPYC)."]}}